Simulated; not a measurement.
{"formula": "Ta4AlC3", "space_group": "P6_3/mmc", "property": "shifts of the vibrations at Γ with pressure", "method": {"name": "harmonic modes at Γ, from force constants by perturbation theory in r²SCAN, in cells with 2% less and more volume, with the shape and atoms relaxed", "program": "The DFT code, with our own scripts for the modes and their slopes", "known_error": "In our only test on a metal, Sb, the slope was nearly twice the measured one, while in 14 insulators without moments, half of 62 measured slopes, all under 10 cm⁻¹ per GPa, were met within 0.4."}, "notes": ["A Grüneisen parameter is −d ln ν/d ln V, and a slope is that times the frequency over the bulk modulus, both at zero pressure and 0 K.", "Under 50 cm⁻¹ neither a Grüneisen parameter nor a slope counts as a value, since a small error in the forces can change them much.", "In our tests, two codes' Grüneisen parameters differed by up to 0.15 for lines above 170 cm⁻¹, and mostly by up to 0.4 for those from 90 to 150, and none under 90 was compared. For a line near 90 cm⁻¹ that pressure softens fast, they were −5.9 and −4.4.", "The k-points can move a metal's low modes far: in our tests a denser mesh raised one by half in one metal, and made a large imaginary one real in another.", "The values leave out spin–orbit coupling."], "caution": "Some of these results are doubtful; see the notes after them.", "values": {"highest_mode_slope_cm-1_per_GPa": 3.1, "highest_mode_gruneisen_parameter": 1.13, "least_gruneisen_parameter_of_modes_from_50_cm-1": 0.89, "modes": [{"frequency_cm-1": 41, "symmetry": "E2u", "allowed_in": "neither Raman nor infrared", "gruneisen_parameter": null, "slope_cm-1_per_GPa": null, "kinetic_energy_and_motion": "Ta 95%"}, {"frequency_cm-1": 60, "symmetry": "B2u", "allowed_in": "neither Raman nor infrared", "gruneisen_parameter": 2.3, "slope_cm-1_per_GPa": 0.6, "kinetic_energy_and_motion": "Ta 95%"}, {"frequency_cm-1": 65, "symmetry": "E2g", "allowed_in": "Raman", "gruneisen_parameter": 1.4, "slope_cm-1_per_GPa": 0.4, "kinetic_energy_and_motion": "Ta 92%"}, {"frequency_cm-1": 81, "symmetry": "E1g", "allowed_in": "Raman", "gruneisen_parameter": 2.0, "slope_cm-1_per_GPa": 0.7, "kinetic_energy_and_motion": "Ta 98%"}, {"frequency_cm-1": 101, "symmetry": "B1g", "allowed_in": "neither Raman nor infrared", "gruneisen_parameter": 1.0, "slope_cm-1_per_GPa": 0.4, "kinetic_energy_and_motion": "Ta 91%"}, {"frequency_cm-1": 116, "symmetry": "E1u", "allowed_in": "infrared", "gruneisen_parameter": 1.6, "slope_cm-1_per_GPa": 0.8, "kinetic_energy_and_motion": "Ta 94%"}, {"frequency_cm-1": 120, "symmetry": "E2g", "allowed_in": "Raman", "gruneisen_parameter": 2.0, "slope_cm-1_per_GPa": 1.0, "kinetic_energy_and_motion": "Ta 96%"}, {"frequency_cm-1": 124, "symmetry": "E2u", "allowed_in": "neither Raman nor infrared", "gruneisen_parameter": 1.7, "slope_cm-1_per_GPa": 0.9, "kinetic_energy_and_motion": "Ta 100%"}, {"frequency_cm-1": 126, "symmetry": "E1g", "allowed_in": "Raman", "gruneisen_parameter": 1.9, "slope_cm-1_per_GPa": 1.0, "kinetic_energy_and_motion": "Ta 100%"}, {"frequency_cm-1": 130, "symmetry": "A1g", "allowed_in": "Raman", "gruneisen_parameter": 1.7, "slope_cm-1_per_GPa": 0.9, "kinetic_energy_and_motion": "Ta 98%"}, {"frequency_cm-1": 175, "symmetry": "A2u", "allowed_in": "infrared", "gruneisen_parameter": 1.07, "slope_cm-1_per_GPa": 0.8, "kinetic_energy_and_motion": "Ta 95%"}, {"frequency_cm-1": 181, "symmetry": "E2g", "allowed_in": "Raman", "gruneisen_parameter": 2.85, "slope_cm-1_per_GPa": 2.1, "kinetic_energy_and_motion": "Al 91%"}, {"frequency_cm-1": 181, "symmetry": "E1u", "allowed_in": "infrared", "gruneisen_parameter": 2.86, "slope_cm-1_per_GPa": 2.1, "kinetic_energy_and_motion": "Al 91%"}, {"frequency_cm-1": 188, "symmetry": "B2u", "allowed_in": "neither Raman nor infrared", "gruneisen_parameter": 1.44, "slope_cm-1_per_GPa": 1.1, "kinetic_energy_and_motion": "Ta 100%"}, {"frequency_cm-1": 204, "symmetry": "B1g", "allowed_in": "neither Raman nor infrared", "gruneisen_parameter": 0.89, "slope_cm-1_per_GPa": 0.7, "kinetic_energy_and_motion": "Ta 98%"}, {"frequency_cm-1": 210, "symmetry": "A1g", "allowed_in": "Raman", "gruneisen_parameter": 1.21, "slope_cm-1_per_GPa": 1.0, "kinetic_energy_and_motion": "Ta 100%"}, {"frequency_cm-1": 339, "symmetry": "A2u", "allowed_in": "infrared", "gruneisen_parameter": 3.05, "slope_cm-1_per_GPa": 4.2, "kinetic_energy_and_motion": "Al 92%"}, {"frequency_cm-1": 340, "symmetry": "B1g", "allowed_in": "neither Raman nor infrared", "gruneisen_parameter": 2.95, "slope_cm-1_per_GPa": 4.1, "kinetic_energy_and_motion": "Al 91%"}, {"frequency_cm-1": 548, "symmetry": "E1u", "allowed_in": "infrared", "gruneisen_parameter": 1.54, "slope_cm-1_per_GPa": 3.4, "kinetic_energy_and_motion": "C 97%; stretches Ta–C"}, {"frequency_cm-1": 549, "symmetry": "E2u", "allowed_in": "neither Raman nor infrared", "gruneisen_parameter": 1.52, "slope_cm-1_per_GPa": 3.4, "kinetic_energy_and_motion": "C 97%; stretches Ta–C"}, {"frequency_cm-1": 598, "symmetry": "B2u", "allowed_in": "neither Raman nor infrared", "gruneisen_parameter": 1.39, "slope_cm-1_per_GPa": 3.4, "kinetic_energy_and_motion": "C 95%; stretches Ta–C"}, {"frequency_cm-1": 599, "symmetry": "A2u", "allowed_in": "infrared", "gruneisen_parameter": 1.39, "slope_cm-1_per_GPa": 3.4, "kinetic_energy_and_motion": "C 95%; stretches Ta–C"}, {"frequency_cm-1": 642, "symmetry": "A1g", "allowed_in": "Raman", "gruneisen_parameter": 1.25, "slope_cm-1_per_GPa": 3.3, "kinetic_energy_and_motion": "C 98%; stretches Ta–C"}, {"frequency_cm-1": 642, "symmetry": "B1g", "allowed_in": "neither Raman nor infrared", "gruneisen_parameter": 1.23, "slope_cm-1_per_GPa": 3.2, "kinetic_energy_and_motion": "C 98%; stretches Ta–C"}, {"frequency_cm-1": 645, "symmetry": "E2g", "allowed_in": "Raman", "gruneisen_parameter": 1.21, "slope_cm-1_per_GPa": 3.1, "kinetic_energy_and_motion": "C 97%; stretches Ta–C"}, {"frequency_cm-1": 645, "symmetry": "E1u", "allowed_in": "infrared", "gruneisen_parameter": 1.18, "slope_cm-1_per_GPa": 3.1, "kinetic_energy_and_motion": "C 98%; stretches Ta–C"}, {"frequency_cm-1": 648, "symmetry": "E1g", "allowed_in": "Raman", "gruneisen_parameter": 1.18, "slope_cm-1_per_GPa": 3.1, "kinetic_energy_and_motion": "C 97%; stretches Ta–C"}, {"frequency_cm-1": 648, "symmetry": "E2u", "allowed_in": "neither Raman nor infrared", "gruneisen_parameter": 1.16, "slope_cm-1_per_GPa": 3.1, "kinetic_energy_and_motion": "C 98%; stretches Ta–C"}, {"frequency_cm-1": 676, "symmetry": "B2u", "allowed_in": "neither Raman nor infrared", "gruneisen_parameter": 1.18, "slope_cm-1_per_GPa": 3.2, "kinetic_energy_and_motion": "C 100%; stretches Ta–C"}, {"frequency_cm-1": 679, "symmetry": "A2u", "allowed_in": "infrared", "gruneisen_parameter": 1.13, "slope_cm-1_per_GPa": 3.1, "kinetic_energy_and_motion": "C 100%; stretches Ta–C"}], "bulk_modulus_GPa": 247, "percent_change_of_axes_for_1_percent_of_volume": {"a": 0.3, "c": 0.4}}, "measured": ["Measured: bulk modulus 260 GPa.", "Measured: bulk modulus 261 GPa (powder, anvil cell compression).", "Measured: bulk modulus 261 GPa (high-pressure X-ray diffraction)."], "structure": {"cell": {"a": 3.125, "c": 24.167}, "sites": [["Ta", "4e", 0, 0, 0.1574], ["Ta", "4f", "1/3", "2/3", 0.0553], ["Al", "2c", "1/3", "2/3", 0.25], ["C", "2a", 0, 0, 0], ["C", "4f", "1/3", "2/3", 0.6079]], "relaxed_in": "r²SCAN", "starting_structure": "a measured one from the Crystallography Open Database"}, "ground_state": {"method": "r²SCAN", "program": "dft", "energy_above_hull_meV_per_atom": 4, "magnetic_order": "none"}, "notes_on_the_results": {"notes": ["If it's really a metal, free electrons largely hide the infrared lines.", "A separate calculation of its harmonic spectrum, by frozen waves, found no imaginary mode at its own wavevectors.", "The remaining notes are on the crystal's structure and ground state.", "Learned potentials relaxed some other structures of this formula and put them higher, and DFT didn't calculate them, so one may still be lower."]}, "run_times": {"this_property": ["r²SCAN relaxation in a fixed cell, 5 runs (16 atoms, 512 k-points): from 12 s (2 steps) to 17 s (4 steps) on 16 vCPUs (AMD EPYC), summing to 69 s.", "r²SCAN DFPT Γ-point phonons with their ground state, 3 runs (16 atoms, 512 k-points): 6.5 to 8.5 min each on 16 vCPUs (AMD EPYC), summing to 23 min.", "Together these used 6.6 vCPU-hours."]}}